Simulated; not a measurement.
{"formula": "ScHfZn2", "space_group": "P4/mmm", "property": "electric field gradients and quadrupole couplings", "method": {"name": "r²SCAN", "program": "dft", "known_error": "In our tests on 74 crystals, none a known magnet or with a U, 83 quadrupole couplings lay typically 10% from the measured ones, but small ones can be far off, and in four salts with nearly degenerate d orbitals Fe's Mössbauer splittings were mostly 1.6 to 3 times too large."}, "notes": ["The gradients are for atoms at rest. Vzz is the tensor's principal value of largest size. A coupling is the size of eQVzz/h, for the isotope's tabulated quadrupole moment Q (Stone, IAEA, INDC(NDS)-0833, 2021).", "Spin–orbit coupling is left out, which can move the gradients at and beside Hf. In our tests it moved some heavy elements' by next to nothing, and Bi's in Bi₂Se₃ by over half.", "The gradients are those of the magnetic state, whose order, uneven filling of the orbitals or slight distortion can give a site a gradient or an asymmetry that the structure's symmetry forbids. Where it makes a site's atoms differ, the largest is given. An NQR line leaves out the hyperfine field of that order, which would split it."], "caution": "Some of these results are doubtful; see the notes after them.", "values": {"sites": {"Sc": {"Vzz_1e21_V_per_m2": 1.66, "asymmetry": 0.0, "Vzz_axis": "along c", "isotope": "45Sc", "quadrupole_coupling_size_MHz": 8.82, "highest_NQR_line_MHz": 1.89}, "Hf": {"Vzz_1e21_V_per_m2": -9.66, "asymmetry": 0.0, "isotope": "177Hf", "quadrupole_coupling_size_MHz": 787, "highest_NQR_line_MHz": 169}, "Zn": {"Vzz_1e21_V_per_m2": 1.78, "asymmetry": 0.7, "isotope": "67Zn", "quadrupole_coupling_size_MHz": 5.25, "highest_NQR_line_MHz": 1.46}}}, "structure": {"cell": {"a": 4.683, "c": 3.286}, "sites": [["Sc", "1a", 0, 0, 0], ["Hf", "1c", 0.5, 0.5, 0], ["Zn", "2e", 0, 0.5, 0.5]], "relaxed_in": "r²SCAN", "starting_structure": "a calculated one from the Alexandria database"}, "ground_state": {"method": "r²SCAN", "program": "dft", "energy_above_hull_meV_per_atom": 29, "magnetic_order": "antiferromagnetic", "kind_of_order_is_decided_in_this_method": false}, "notes_on_the_results": {"notes": ["At Hf and Zn, a coarser mesh of k-points may change the gradient by up to a quarter, or by 0.04 × 10²¹ V/m² where it is small.", "The remaining notes are on the crystal's structure and ground state.", "The magnetic order is undecided, since the lowest states are too close to rank with confidence. DFT often gives a metal weak moments that the real one lacks, so this one's may not be real."]}, "run_times": {"this_property": ["r²SCAN single point with electric field gradients, 2 runs (8 atoms, spin-polarised): 29 s (1,280 k-points) and 75 s (2,704 k-points) on 16 vCPUs (Intel Xeon)."]}}